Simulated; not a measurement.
{"material": "amorphous SiO₂/largely crystalline HfO₂ with an oxide layer of 75% Y and 25% W", "family": "dipole layers between amorphous silica and largely crystalline hafnia", "design": {"dopant": "Y", "codopant": "W", "share": 25}, "added_cations_1e14_per_cm2": {"W": 1.81, "Y": 5.44}, "method": "Learned potentials made this structure. NEP89 quenched the two films, and PET-MAD relaxed them, and then, with every mass set to 25 u, melted the middle of the stack at 5000 K, held it at 3200 K for 4.5 ps, cooled it to 1400 K in 9 ps and then to 100 K, and relaxed it. r²SCAN at 500 eV (PAW, Γ point, dipole correction) then relaxed it for up to 12 steps, towards 0.12 eV/Å. Atoms tagged 0 stayed where the potentials put them, and those tagged 2 moved as one body. The undoped stacks' and crystalline oxides' values were calculated beforehand in the DFT code, with the same PAW files. A threshold shift is the vacuum step of a blank, which is the same stack with a layer of HfO₂, less this stack's.", "check_against_measurements": "This method missed its check: for six elements, differences between mean shifts were 0.32 V off, where 0.25 was allowed and predicting no change gives 0.44. That supports a large change's direction, and not its size. The other quantities are unchecked. No measured shift was compared for W. Measured with Y alone, in other stacks: −0.14 V for 0.1 nm of its oxide, and −0.22 V for 0.7 nm (Zheng et al., IEEE Transactions on Electron Devices, 2022).", "limits": "There is no silicon channel, gate metal or fixed charge, and the layer was put at the interface by hand. The potentials have no explicit long-range electrostatics. PET-MAD's energies favour large dipoles more than r²SCAN's do, so it probably exaggerates differences between layers. The slab's free faces can set its gap. The melt's height is fixed by an assumed volume for each oxide, which the added thickness mostly repeats.", "note": "This is one small glass. Its step scatters from glass to glass by 0.6 to 1.2 V, depending on the layer, so only the mean of many is a prediction. A state's shares are as the DFT code divides it among the atoms, and another division would give other shares.", "zero_of_the_shifts": "The blank only adds HfO₂ to HfO₂, which should shift nothing, yet its vacuum step lies 0.26 ± 0.05 V from that of the stack with no layer, for an unknown cause. So the zero of these shifts is unsure by about that much, and those from the blank were mostly more negative than the measured ones.", "threshold_shift_of_all_cells_V": {"mean": -0.401, "standard_error": 0.072, "cells": 128, "mean_from_the_stack_with_no_layer": -0.137}, "r2SCAN": {"vacuum_step_hafnia_less_silica_eV": -1.066, "slab_gap_eV": 3.414, "highest_filled_state_shares": {"Si": 0.0, "O": 0.95, "Hf": 0.05, "Y": 0.0, "W": 0.0}, "lowest_empty_state_shares": {"Si": 0.0, "O": 0.44, "Hf": 0.56, "Y": 0.0, "W": 0.0}, "threshold_shift_V": -0.095, "largest_force_left_eV_per_angstrom": 0.128, "dopants": {"W": {"effective_coordination_number": 3.97, "oxygen_bond_angstrom": 1.802, "share_of_its_oxygens_on_Si": 0.0, "share_of_its_oxygens_on_Hf": 0.5}, "Y": {"effective_coordination_number": 5.5, "oxygen_bond_angstrom": 2.281, "share_of_its_oxygens_on_Si": 0.3, "share_of_its_oxygens_on_Hf": 0.65}}, "Si_O_Si_bridges": 45, "oxygens_on_one_Si": 6, "O_O_bonds": 0}, "structure_from_the_learned_potentials": {"cell_angstrom": [10.5, 10.5, 30.0], "elements": "Si Si O O Si O Si O Si Si O O O O O O Si O O Si O O Si O O O O O Si O O O O Si O O Si Si O O Si O Si Si O O Si Si O O O O O O Si O O O O O O O Si O O Si O Si Si O O Si O O O O O O Hf O Hf O O O Hf O O O O O O O Hf O O Hf O O O Hf O Hf Hf Hf Hf O Hf O Hf Hf O Hf O O O O O Hf O O Hf Hf O O Hf Hf O O O O O O O O O Hf Hf O O O Hf O Hf Hf Y Y O W O O O O O O O O O Y O O O Y W Y O O Y", "tags": "01010000111000011101111001001111111001100001110001010110001110011110111022211112211121111122122211112122122121122121211221212111121112221121111211111111111111111111111", "positions_angstrom": [[4.026, 0.804, 6.226], [8.144, 3.869, 11.89], [7.85, 9.579, 5.38], [7.741, 6.814, 9.89], [6.425, 9.243, 6.138], [7.815, 1.216, 8.594], [9.622, 6.257, 6.056], [5.628, 2.714, 8.874], [4.821, 7.911, 10.912], [2.834, 2.537, 10.62], [1.292, 5.549, 11.739], [0.784, 2.546, 5.536], [5.471, 4.987, 5.587], [0.204, 5.222, 5.355], [9.85, 6.064, 7.674], [5.301, 7.71, 9.36], [6.855, 2.0, 9.693], [1.924, 10.134, 9.851], [6.724, 6.075, 7.648], [6.365, 6.504, 9.121], [10.407, 4.396, 9.81], [3.671, 3.878, 10.315], [0.541, 4.186, 11.297], [9.876, 7.841, 5.709], [8.093, 5.905, 5.546], [4.533, 9.454, 11.273], [2.8, 4.302, 5.475], [1.184, 4.244, 7.548], [7.606, 6.93, 11.508], [6.184, 0.998, 10.776], [1.507, 6.349, 9.274], [2.288, 2.07, 9.182], [4.43, 8.208, 15.209], [4.772, 4.06, 9.15], [5.71, 5.187, 9.789], [3.598, 0.368, 7.76], [8.024, 10.09, 8.504], [1.916, 6.747, 10.819], [6.065, 7.386, 11.834], [4.524, 2.376, 6.07], [1.084, 0.961, 5.839], [5.212, 10.276, 5.754], [9.383, 9.387, 5.95], [8.732, 9.596, 11.542], [9.772, 3.694, 12.178], [1.817, 10.3, 12.738], [1.238, 4.073, 5.936], [2.177, 0.593, 8.549], [4.113, 4.438, 7.727], [2.187, 10.262, 15.549], [6.049, 7.687, 5.739], [3.499, 6.976, 11.076], [2.629, 0.649, 5.358], [8.076, 9.591, 10.036], [4.964, 0.463, 11.739], [6.734, 9.429, 7.74], [9.28, 9.691, 7.555], [1.032, 0.646, 7.426], [7.707, 3.145, 10.504], [1.549, 2.947, 11.498], [1.233, 8.117, 11.319], [10.432, 10.447, 5.257], [4.257, 4.004, 6.17], [8.114, 10.386, 12.773], [7.851, 5.439, 12.058], [1.236, 9.724, 11.292], [7.852, 1.392, 15.355], [0.467, 5.274, 8.568], [1.411, 0.402, 14.208], [8.72, 7.998, 11.978], [8.121, 6.19, 16.351], [6.55, 6.152, 6.053], [5.438, 9.67, 23.931], [7.903, 8.251, 22.588], [2.888, 9.794, 24.044], [9.1, 10.264, 17.08], [10.198, 8.035, 15.506], [1.462, 2.407, 20.322], [2.839, 1.055, 19.558], [10.411, 9.821, 24.087], [9.739, 1.247, 23.734], [1.57, 10.075, 20.404], [0.111, 8.131, 21.993], [6.763, 5.654, 20.316], [9.506, 4.584, 23.601], [4.251, 2.903, 15.506], [7.172, 7.828, 14.416], [9.11, 6.239, 20.148], [4.424, 10.315, 19.887], [10.473, 4.476, 21.865], [2.999, 6.451, 23.972], [7.927, 4.399, 22.417], [5.902, 1.496, 19.954], [0.503, 2.91, 23.881], [8.372, 6.277, 24.062], [6.659, 9.855, 22.361], [5.374, 5.689, 14.89], [1.018, 0.796, 18.134], [5.342, 4.861, 22.055], [5.036, 4.421, 16.597], [5.467, 1.195, 22.125], [4.632, 8.243, 19.822], [4.142, 8.133, 23.482], [1.832, 2.906, 22.355], [7.694, 9.662, 18.477], [2.655, 8.16, 22.068], [1.544, 9.857, 22.438], [4.047, 6.248, 19.745], [4.194, 0.947, 23.735], [8.592, 4.21, 20.362], [6.443, 8.124, 19.166], [9.564, 7.926, 23.639], [0.312, 6.336, 23.943], [0.397, 5.784, 17.207], [2.733, 4.698, 22.127], [9.402, 9.769, 19.804], [5.72, 1.637, 24.743], [4.971, 4.499, 20.103], [6.857, 3.026, 20.727], [8.59, 2.856, 24.443], [6.868, 6.225, 22.545], [7.53, 6.389, 18.488], [7.978, 0.767, 23.013], [9.17, 2.44, 19.467], [4.262, 4.834, 23.636], [0.474, 9.758, 16.819], [6.483, 9.155, 16.655], [5.369, 8.142, 21.797], [0.904, 8.318, 18.101], [3.418, 2.911, 23.806], [0.076, 1.021, 22.014], [1.36, 6.62, 20.246], [10.358, 0.111, 14.674], [5.491, 6.663, 23.919], [2.672, 1.042, 22.214], [1.626, 6.361, 22.374], [8.144, 2.639, 17.283], [8.809, 7.877, 18.239], [5.95, 4.19, 24.423], [3.06, 4.613, 17.237], [10.281, 7.856, 19.79], [6.99, 10.343, 20.43], [10.428, 0.998, 19.892], [6.78, 2.704, 23.503], [9.631, 2.522, 14.373], [4.272, 9.885, 16.672], [3.705, 1.441, 11.377], [5.905, 7.286, 15.532], [8.224, 4.46, 18.38], [4.117, 2.58, 20.216], [5.258, 0.596, 13.302], [1.464, 2.023, 14.387], [3.526, 1.257, 17.684], [10.101, 5.112, 14.593], [5.601, 3.785, 18.407], [7.622, 3.102, 13.183], [9.934, 2.84, 16.454], [2.27, 2.652, 16.442], [6.922, 1.133, 18.194], [5.778, 6.408, 17.274], [3.635, 8.387, 18.065], [8.241, 9.77, 14.881], [9.845, 6.278, 15.878], [6.098, 2.262, 14.402], [10.212, 10.213, 11.262], [6.858, 3.605, 16.112], [2.338, 6.496, 18.251]]}, "structure_after_r2SCAN": {"cell_angstrom": [10.5, 10.5, 30.0], "elements": "Si Si O O Si O Si O Si Si O O O O O O Si O O Si O O Si O O O O O Si O O O O Si O O Si Si O O Si O Si Si O O Si Si O O O O O O Si O O O O O O O Si O O Si O Si Si O O Si O O O O O O Hf O Hf O O O Hf O O O O O O O Hf O O Hf O O O Hf O Hf Hf Hf Hf O Hf O Hf Hf O Hf O O O O O Hf O O Hf Hf O O Hf Hf O O O O O O O O O Hf Hf O O O Hf O Hf Hf Y Y O W O O O O O O O O O Y O O O Y W Y O O Y", "tags": "01010000111000011101111001001111111001100001110001010110001110011110111022211112211121111122122211112122122121122121211221212111121112221121111211111111111111111111111", "positions_angstrom": [[4.026, 0.804, 6.226], [8.067, 3.888, 11.865], [7.85, 9.579, 5.38], [7.697, 6.868, 9.906], [6.425, 9.243, 6.138], [7.815, 1.216, 8.594], [9.622, 6.257, 6.056], [5.628, 2.714, 8.874], [4.724, 7.888, 10.795], [2.823, 2.527, 10.664], [1.237, 5.498, 11.732], [0.784, 2.546, 5.536], [5.471, 4.987, 5.587], [0.204, 5.222, 5.355], [9.85, 6.064, 7.674], [5.209, 7.635, 9.261], [6.844, 1.998, 9.68], [1.919, 10.048, 9.768], [6.724, 6.075, 7.648], [6.348, 6.487, 9.115], [10.384, 4.388, 9.795], [3.669, 3.855, 10.327], [0.476, 4.136, 11.292], [9.876, 7.841, 5.709], [8.093, 5.905, 5.546], [4.425, 9.45, 11.008], [2.8, 4.302, 5.475], [1.184, 4.244, 7.548], [7.519, 6.974, 11.526], [6.15, 0.991, 10.749], [1.551, 6.287, 9.241], [2.281, 2.035, 9.234], [4.223, 7.791, 14.937], [4.764, 4.049, 9.152], [5.71, 5.169, 9.795], [3.598, 0.368, 7.76], [8.024, 10.09, 8.504], [1.853, 6.681, 10.797], [5.956, 7.409, 11.744], [4.524, 2.376, 6.07], [1.084, 0.961, 5.839], [5.212, 10.276, 5.754], [9.383, 9.387, 5.95], [8.707, 9.668, 11.492], [9.684, 3.603, 12.118], [1.796, 10.059, 12.602], [1.238, 4.073, 5.936], [2.177, 0.593, 8.549], [4.113, 4.438, 7.727], [1.972, 9.903, 15.358], [6.049, 7.687, 5.739], [3.412, 6.98, 11.076], [2.629, 0.649, 5.358], [8.022, 9.579, 10.022], [4.917, 0.361, 11.635], [6.734, 9.429, 7.74], [9.28, 9.691, 7.555], [1.032, 0.646, 7.426], [7.67, 3.169, 10.461], [1.517, 2.928, 11.509], [1.041, 8.014, 11.159], [10.432, 10.447, 5.257], [4.257, 4.004, 6.17], [8.18, 10.598, 12.675], [7.82, 5.471, 12.034], [1.178, 9.609, 11.15], [7.537, 1.069, 15.107], [0.467, 5.274, 8.568], [1.231, 0.071, 14.04], [8.563, 8.112, 12.056], [7.626, 5.856, 16.049], [6.55, 6.152, 6.053], [5.022, 9.232, 23.59], [7.488, 7.813, 22.247], [2.473, 9.356, 23.703], [8.794, 9.98, 16.84], [9.77, 7.814, 15.312], [1.052, 1.986, 20.004], [2.463, 0.633, 19.279], [9.996, 9.383, 23.746], [9.324, 0.809, 23.393], [1.164, 9.648, 20.078], [-0.3, 7.682, 21.658], [6.335, 5.181, 19.98], [9.091, 4.146, 23.26], [3.938, 2.55, 15.235], [6.939, 7.479, 14.145], [8.657, 5.853, 19.867], [4.037, 9.877, 19.604], [10.055, 4.028, 21.52], [2.584, 6.013, 23.631], [7.512, 3.961, 22.076], [5.501, 1.109, 19.587], [0.088, 2.472, 23.54], [7.957, 5.839, 23.721], [6.244, 9.417, 22.02], [5.162, 5.257, 14.587], [0.719, 0.45, 17.841], [4.942, 4.385, 21.724], [4.701, 4.033, 16.373], [5.052, 0.757, 21.784], [4.27, 7.837, 19.481], [3.727, 7.695, 23.141], [1.417, 2.468, 22.014], [7.346, 9.275, 18.192], [2.24, 7.722, 21.727], [1.129, 9.419, 22.097], [3.629, 5.867, 19.436], [3.779, 0.509, 23.394], [8.188, 3.765, 20.027], [6.102, 7.72, 18.884], [9.149, 7.488, 23.298], [-0.103, 5.898, 23.602], [-0.03, 5.464, 16.974], [2.318, 4.26, 21.786], [9.024, 9.337, 19.522], [5.305, 1.199, 24.402], [4.499, 4.101, 19.792], [6.529, 2.533, 20.429], [8.175, 2.418, 24.102], [6.453, 5.787, 22.204], [7.153, 5.985, 18.206], [7.563, 0.329, 22.672], [8.791, 2.003, 19.076], [3.847, 4.396, 23.295], [0.172, 9.42, 16.554], [6.241, 8.744, 16.372], [4.96, 7.697, 21.462], [0.558, 7.966, 17.812], [3.003, 2.473, 23.464], [-0.349, 0.604, 21.667], [0.945, 6.178, 19.904], [10.172, -0.283, 14.449], [5.076, 6.225, 23.578], [2.257, 0.604, 21.872], [1.211, 5.923, 22.033], [7.875, 2.197, 16.965], [8.469, 7.455, 17.888], [5.535, 3.752, 24.082], [2.714, 4.228, 16.997], [9.888, 7.425, 19.464], [6.596, 9.953, 20.093], [10.045, 0.578, 19.56], [6.364, 2.266, 23.162], [9.34, 1.965, 14.013], [4.038, 9.519, 16.384], [3.703, 1.452, 11.458], [5.686, 6.842, 15.252], [7.86, 4.062, 18.063], [3.701, 2.173, 19.961], [5.252, 0.238, 13.19], [1.208, 1.682, 14.183], [3.26, 0.864, 17.448], [9.789, 5.116, 14.314], [5.189, 3.294, 18.162], [7.467, 3.067, 13.087], [9.631, 2.471, 16.079], [1.953, 2.28, 16.221], [6.534, 0.702, 17.844], [5.362, 6.001, 17.017], [3.303, 8.002, 17.717], [7.927, 9.442, 14.652], [9.404, 6.069, 15.693], [5.849, 2.102, 14.142], [10.195, 10.214, 11.137], [6.509, 3.221, 15.925], [1.959, 6.124, 17.921]]}, "run_times": ["melt and quench of 2 cells with the learned potential PET-MAD, 64 runs (167 atoms): 2,083 to 6,681 s each on 4 vCPUs (AMD EPYC, Intel Xeon).", "r²SCAN relaxation, 128 runs (167 atoms): 107 to 625 s each on 16 vCPUs (AMD EPYC, Intel Xeon).", "HSE06 single point, 4 runs (167 atoms): 434 to 575 s each on 16 vCPUs (AMD EPYC)."]}